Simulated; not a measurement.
{"formula": "Ba5In4Te4S7", "space_group": "Imm2", "property": "the gap, split-off energies, and Rashba and valley splittings of an insulator", "method": {"name": "a study of the band edges with spin–orbit coupling, starting from the crystal as relaxed in r²SCAN+rVV10", "program": "dft", "settings": {"functional": "r2SCAN"}, "run_in": "r²SCAN with spin–orbit coupling", "as_run": ["The DFT code calculated the crystal again in r²SCAN with spin–orbit coupling, self-consistently and with no atom moved."], "in_general": "The DFT code finds the band edges self-consistently with spin–orbit coupling, on the ground state's structure. A Rashba or other linear coefficient is half the slope at which the spins' branches part, from where time reversal joins them. In r²SCAN, split-off energies lie typically 5% under the measurements in Carrier and Wei (arXiv:cond-mat/0403409). One giant Rashba splitting matches Sakano's photoemission (arXiv:1205.3005). The gaps are too narrow. The DFT code gives the levels and spins. Our own scripts take their differences and slopes, and take the crystal field out of a split-off energy by Hopfield's model."}, "notes": ["The DFT code calculated the crystal again in r²SCAN with spin–orbit coupling, self-consistently and with no atom moved."], "values": {"band_gap_with_spin–orbit_coupling_in_r²SCAN_in_eV": 1.61, "split-off_energy_of_the_valence_edge_in_r²SCAN_in_eV": null, "spin_splitting_at_the_valence_edge_in_r²SCAN_in_meV": 44, "linear_coefficient_of_the_valence_edge's_spin_splitting_in_r²SCAN_in_eV_Å": 0.44, "share_of_Rashba's_pattern_in_the_valence_edge's_spins_in_r²SCAN_in_%": 60, "share_of_the_valence_edge's_spins_on_one_axis_in_r²SCAN_in_%": 99, "overall_share_of_the_valence_edge's_spins_on_one_axis_in_r²SCAN_in_%": 99, "split-off_energy_of_the_conduction_edge_in_r²SCAN_in_eV": null, "spin_splitting_at_the_conduction_edge_in_r²SCAN_in_meV": 0, "linear_coefficient_of_the_conduction_edge's_spin_splitting_in_r²SCAN_in_eV_Å": 0.18, "share_of_Rashba's_pattern_in_the_conduction_edge's_spins_in_r²SCAN_in_%": 44, "share_of_the_conduction_edge's_spins_on_one_axis_in_r²SCAN_in_%": 100, "overall_share_of_the_conduction_edge's_spins_on_one_axis_in_r²SCAN_in_%": 100, "valley_splitting_of_the_valence_edge_in_r²SCAN_in_meV": 0}, "structure": {"cell": {"a": 4.391, "b": 39.104, "c": 7.361}, "sites": [["Ba", "2a", 0, 0, 0], ["Ba", "4d", 0, 0.1134, 0.1506], ["Ba", "4d", 0, 0.1846, 0.6505], ["In", "4d", 0, 0.302, 0.6298], ["In", "4d", 0, 0.4458, 0.0092], ["Te", "4d", 0, 0.0893, 0.6524], ["Te", "4d", 0, 0.2407, 0.0633], ["S", "2b", 0, 0.5, 0.1831], ["S", "4d", 0, 0.3418, 0.8835], ["S", "4d", 0, 0.3474, 0.3977], ["S", "4d", 0, 0.4476, 0.6744]], "relaxed_in": "r²SCAN+rVV10", "starting_structure": "a measured one from the Crystallography Open Database"}, "notes_on_the_results": {"notes": ["Band gap with the coupling: 1.61 eV, indirect, from a point near k = (0.04, 0.04, 0) to Γ, against 1.68 eV without it. At the conduction edge's k-point the direct gap is only 10 meV wider. Here k is in the reciprocal axes of the conventional cell.", "Without the coupling, neither edge is a threefold level that lies clear of the other bands, so no split-off energy is given.", "Spins at the valence edge: the band's two branches lie 44 meV apart. The edge lies 0.060 Å⁻¹ from Γ, where time reversal makes them meet, and 10 meV higher than the band there. Near Γ they part by 2αk, with a linear coefficient α of 0.44 eV Å along [1 0 0] and next to nothing across it. The spins keep mostly to one axis, along [0 1 0]. Their component along it makes up 99% of their squared length, with each direction of k weighted by its splitting squared. Rashba's pattern makes up 60% of the spins' squared length, with the same weights.", "Spins at the conduction edge: the band's two branches lie within 1 meV of each other. Near Γ they part by 2αk, with a linear coefficient α of 0.18 eV Å along [1 0 0] and next to nothing across it. The spins keep mostly to one axis, along [0 1 0]. Their component along it makes up 100% of their squared length, with each direction of k weighted by its splitting squared. Rashba's pattern makes up 44% of the spins' squared length, with the same weights."]}, "run_times": {"this_calculation": ["r²SCAN single point (20 atoms, 36 k-points): 30 s on 4 vCPUs (AMD EPYC).", "r²SCAN single point (20 atoms, 80 k-points): 15 s on 16 vCPUs (AMD EPYC).", "r²SCAN single point with band energies (20 atoms, 36 k-points, bands at 38 k-points): 33 s on 16 vCPUs (AMD EPYC).", "r²SCAN single point with band energies (20 atoms, 36 k-points, bands at 8 k-points): 46 s on 4 vCPUs (AMD EPYC).", "r²SCAN+SOC single point with band energies (20 atoms, 36 k-points, with a search for the band edges over many further k-points): 2.1 min on 16 vCPUs (AMD EPYC).", "Together these used 51 vCPU-minutes."]}}